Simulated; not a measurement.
{"formula": "BaNiCo3O8", "space_group": "R-3m", "property": "band gap", "method": {"name": "HSE06, without phonons or spin–orbit coupling", "program": "dft", "known_error": "In our tests on 44 magnetic insulators of 3d metals, HSE06 missed the measured gap, mostly an edge of absorption, by 0.7 eV on average, and was usually too wide."}, "notes": ["The least direct gap is taken within one spin.", "HSE06's band edges were sought on its k-mesh, at points where the ground state's bands lie at or near their edges, and where its own levels pointed to a narrower gap. So a place that symmetry doesn't fix is usually taken from those bands, and is only rough.", "HSE06 can hold up moments and open a false gap in a compound that is really a metal, as many with one d electron or a mixed valence are.", "Coordinates of k are in the reciprocal axes of the conventional cell.", "The remaining notes are on the crystal's structure and ground state.", "r²SCAN+U can choose the wrong magnetic order, or give one to a crystal that really has none."], "values": {"band_gap_eV": 1.01, "gap_type": "indirect", "valence_top_at": "zone-boundary point k = (0.5, 0, 0.5)", "conduction_bottom_at": "near k = (0.33, 0.33, 0)", "least_direct_gap_eV": 1.18, "least_direct_gap_at": "zone-boundary point k = (0.5, 0, 0.5)", "sizes_of_the_largest_moments_within_atomic_spheres_μB": {"Ni": 1.6, "Co": 0.93, "O": 0.13}}, "structure": {"cell": {"a": 5.676, "c": 18.967}, "sites": [["Ba", "3a", 0, 0, 0], ["Ni", "3b", 0, 0, 0.5], ["Co", "9d", 0.5, 0, 0.5], ["O", "6c", 0, 0, 0.2194], ["O", "18h", 0.1564, 0.8436, 0.1159]], "relaxed_in": "r²SCAN+U (U = 2.4 eV on Ni and 2.3 eV on Co)", "starting_structure": "a calculated one, made by putting other elements into a structure from the Materials Project or the Crystallography Open Database and relaxing it with the learned potential PET-OMat"}, "ground_state": {"method": "r²SCAN+U", "program": "dft", "energy_above_hull_meV_per_atom": 51, "band_gap_eV": 0.18, "magnetic_order": "ferrimagnetic"}, "notes_on_the_results": {"notes": ["Both edges belong to the minority spin."]}, "run_times": {"this_property": ["HSE06 single point with band energies, 2 runs (13 atoms, 50 k-points, spin-polarised): 46 s (bands at 5 k-points) and 56 s (bands at 4 k-points) on 16 vCPUs (AMD EPYC)."]}}